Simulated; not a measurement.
{"formula": "LaNiSb", "space_group": "F-43m", "property": "surface energy and band edges", "of": {"face": "(1 0 0)", "terminations": ["LaSb, with Ni at 1.65 Å beneath it as cut", "Ni, with LaSb at 1.65 Å beneath it as cut"]}, "method": {"name": "r²SCAN on a slab, with HSE06 for the band edges that are marked so", "program": "dft", "known_error": "In our tests on ten faces, ionisation energies were on average 0.4 eV off in HSE06 and 0.8 in r²SCAN, and up to 1.1 and 1.7 too low (MgO), and seven faces' affinities 0.3 and 0.4 eV off on average, and up to 0.9 and 1.2; the surface energy is untested."}, "notes": ["The slab has no spin, so any moment that Ni would take up at the face is left out.", "The band edges are the crystal's own, and leave out the face's states in the gap, which either side may hold.", "The cut breaks 9.2 La–Ni (2.86 Å), 9.2 La–Sb (3.30 Å) and 9.2 Ni–Sb (2.86 Å) bonds per nm², for the two new faces together.", "The slab's two sides differ, so its energy and stress are their means, and any pair of numbers is in the order of the terminations.", "The slab is bare and stoichiometric. A learned potential (PET-OMat) chose its cut and starting positions, from which r²SCAN relaxed it, with its middle held. A reconstruction may have been missed.", "The values leave out spin–orbit coupling."], "caution": "Some of these results are doubtful; see the notes after them.", "values": {"mean_surface_energy_J_per_m2": 0.89, "ionisation_energy_eV": [3.3, 3.92], "electron_affinity_eV": [2.73, 3.35], "ionisation_energy_hse06_eV": [3.45, 3.94], "electron_affinity_hse06_eV": [2.77, 3.27], "filled_surface_states_above_valence_top_eV": 0.26, "empty_surface_states_below_conduction_bottom_eV": 0.19, "mean_tensile_surface_stress_averaged_over_directions_N_per_m": -0.2, "outer_atoms_move_out_from_slab_middle_A": [{"La": 0.01, "Sb": -0.08}, {"Ni": -0.7}]}, "structure": {"cell": {"a": 6.603}, "sites": [["La", "4a", 0, 0, 0], ["Ni", "4c", 0.25, 0.25, 0.25], ["Sb", "4b", 0.5, 0.5, 0.5]], "relaxed_in": "r²SCAN", "starting_structure": "a calculated one from the Open Quantum Materials Database", "slab": {"atoms": 21, "thickness_A": 23.1, "surface_cell": {"a": 4.67, "b": 4.67, "gamma": 90.0}}}, "ground_state": {"method": "r²SCAN", "program": "dft", "energy_above_hull_meV_per_atom": 88, "magnetic_order": "none"}, "notes_on_the_results": {"notes": ["The slab has a gap of at most 0.2 eV, because its faces have states of their own or charge passes between them. Moments or a larger reconstruction could widen the gap and lower the energy.", "Another cut of this face gives 0.85 J/m².", "The remaining notes are on the crystal's structure and ground state.", "Another structure of this formula, one from the Materials Project in space group P6_3/mmc, lies 33 meV per atom below the crystal.", "Without spin–orbit coupling, a narrow gap in r²SCAN of a compound of Sb, Te, Hg or Tl can be too wide as well as too narrow."]}, "run_times": {"this_property": ["The learned potential PET-OMat, first guess at the structure, which DFT may not use (3 atoms): 8 s on 4 vCPUs (AMD EPYC).", "The learned potential PET-OMat, screening and relaxations of candidate slabs, 3 runs (at most 128 atoms): from 25 s (1 face) to 77 s (8 faces) on 16 vCPUs, summing to 2.3 min.", "r²SCAN single point, 19 runs: from 7 s (3 atoms, 450 k-points) to 94 s (6 atoms, 1,428 k-points) on 4 vCPUs, summing to 8.9 min.", "r²SCAN single point, 12 runs (cell with vacuum): from 18 s (30 atoms, 30 k-points) to 3.5 min (36 atoms, 84 k-points) on 16 vCPUs, summing to 10 min.", "r²SCAN relaxation in a fixed cell, 10 runs (cell with vacuum): from 20 s (15 atoms, 25 k-points, 5 steps) to 67 s (30 atoms, 16 k-points, 5 steps) on 16 vCPUs, summing to 5.8 min.", "r²SCAN relaxation in a fixed cell (12 atoms, 25 k-points, cell with vacuum, 6 steps): 18 s on 4 vCPUs (AMD EPYC).", "r²SCAN single point with band energies, 4 runs (cell with vacuum): from 34 s (21 atoms, 36 k-points, bands at 28 k-points) to 2.1 min (36 atoms, 24 k-points, bands at 22 k-points) on 16 vCPUs, summing to 4.0 min.", "r²SCAN single point with band energies (3 atoms, 6×6×6 k-mesh, bands at 1 k-point): 6 s on 4 vCPUs (Intel Xeon).", "HSE06 single point with band energies (3 atoms, 6×6×6 k-mesh, bands at 2 k-points): 7 s on 16 vCPUs (AMD EPYC).", "HSE06 single point, 5 runs (cell with vacuum): from 42 s (15 atoms, 16 k-points) to 2.4 min (30 atoms, 9 k-points) on 16 vCPUs, summing to 6.1 min.", "Together these used 8.3 vCPU-hours.", "These runs were for 6 cuts of its faces together."]}}